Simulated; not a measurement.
{"fragment": "WO2Cl", "formula": "WO2Cl", "face": "tetragonal WSi₂(112)", "about": "Part of a network of reactions for the thermal atomic layer deposition of WSi2 on itself. The slab was cut from the crystal at rev-vdW-DF2's lattice (a = 3.226, c = 7.858 Å), and is 8.4 Å thick, with its lowest 57% of atoms held and Si outermost. In rev-vdW-DF2 it had the lowest surface energy of 19 endings of 9 low-index faces that aren't polar, each in its smallest cell, at chemical potentials midway between those of the film's equilibria with its two neighbouring solids. In rev-vdW-DF2's tests of this slab with Cl, CO and an adatom, a finer k-mesh than the energies' moved an energy of adsorption by up to 0.005 eV (0.3%), a wider cell (where the site was the same) by 0.04 eV (2.4%), and more held layers by 0.09 eV (5.5%), where the percentages are of those energies' mean size. Its outer atoms shift off their symmetric places, in patterns that lie within 0.02 eV a cell of one another. The film is taken to be this form of the crystal, though it may grow in another, or be amorphous.", "method": "Plane-wave PAW DFT. rev-vdW-DF2 made the structures and vibrations, from starts that learned potentials proposed, and r²SCAN+rVV10, optB88-vdW and RPBE are single points on those structures. optB88-vdW is close kin to rev-vdW-DF2, so their agreement shows little, and RPBE has no dispersion, so it binds large fragments too weakly. A star marks what is adsorbed. Each fragment is alone in its cell on a clean face, where a film that grows is crowded and rough. Energies are electronic, with no zero-point energy unless they say so. The slab is W24Si60, with its lowest 48 atoms held, in a cell of 1.24 nm² by 25 Å, with a dipole correction. Its k-mesh is 2×2 shifted for structures and 3×3 for energies, which are extrapolated from a Gaussian smearing of 0.2 eV. Each energy had a search for lower electronic states. rev-vdW-DF2's also tested for a magnet, and the other methods have spin only where it found one. Free molecules and solids were relaxed in rev-vdW-DF2 too, in cells and meshes of their own, and each method has one cutoff for them and the slab. Atoms count as bonded within 1.22 times the sum of their covalent radii plus 0.1 Å, and hollows of different stacking aren't told apart. Wavenumbers are with the slab held still, so by the reduced mass the stretch of a bond to one of its atoms is too low, by up to about half where that atom is much the lighter.", "search": "The learned potential PET-MAD relaxed 112 starts, which were made by docking it at random sites. It then tried 64 changes to the lowest. Another learned potential relaxed 144 more starts. DFT relaxed 5 of the proposed structures.", "known_errors": ["Against 9 binding energies of H, O and small molecules on Ru, Rh and Ir, derived from measurements, the mean absolute error was 0.33 eV (29% of the mean size) in rev-vdW-DF2, 0.49 (43%) in r²SCAN+rVV10, 0.33 (29%) in optB88-vdW and 0.29 (25%) in RPBE. In rev-vdW-DF2, all of them were too strong. RPBE's error is mostly that of NH₃ and two alkanes, which it binds too weakly or not at all. In rev-vdW-DF2, 7 differences between them of over 0.2 eV (0.61 on average) were 25% off, and 100% had the right sign. So rev-vdW-DF2 missed our pass mark (0.2 eV and 25%, with differences under 50% off and 85% right in sign). Trends between faces are barely tested. No measured case had a halogen, a precursor or a large ligand, or was on Mo or a compound.", "In all 26 whole reactions that were checked against tabulated enthalpies (of metal halides, carbonyls and RuO₄), all four methods put the way from the gaseous precursor to the film too far uphill, by a mean 1.6 to 1.9 eV a molecule (47% to 57% of the mean size). Their spread doesn't show this error, and how it's shared among the steps is unknown.", "A random 75 early fragments were searched again, about three times as hard and from another seed. In rev-vdW-DF2 that found a state over 0.1 eV lower (3% of a mean formation energy) in 6 of them, by at most 0.8 eV. The larger ones among them had had about 50 to 65 starts on PET-MAD, where later ones have 112."], "first_starts_that_became_something_else_on_PET-MAD": {"WO2* + Cl*": 3, "WOCl* + O*": 1}, "adsorption_energy_eV": {"reaction": "WO2Cl(g) → WO2Cl*", "unpaired_electrons_in_the_gas": 1, "rev-vdW-DF2": -4.8, "r²SCAN+rVV10": -5.24, "optB88-vdW": -4.72, "RPBE": -3.55, "range": "1.69 eV, 37% of their mean size (0.52 eV without RPBE)", "signs": "agree"}, "formation_energy_eV": {"reaction": "W(solid) + HCl(g) + 2 H2O(g) → WO2Cl* + 2.5 H2(g)", "rev-vdW-DF2": -3.03, "r²SCAN+rVV10": -3.24, "optB88-vdW": -3.3, "RPBE": -2.23, "range": "1.07 eV, 36% of their mean size (0.27 eV without RPBE)", "signs": "agree"}, "desorption": {"about": "Whole, by detailed balance with an ideal gas, assuming that every collision sticks with no barrier, on 15 sites a nm². It may react sooner. The adsorbate's atoms vibrate harmonically on a rigid slab, with imaginary modes and those under 50 cm⁻¹ raised to that, which understates the entropy of what is loosely bound.", "°C": [200, 300, 400], "rev-vdW-DF2_zero_point_change_on_adsorbing_eV": 0.04, "free_energy_of_adsorption_at_10_Pa_eV": {"rev-vdW-DF2": [-3.29, -2.98, -2.68], "r²SCAN+rVV10": [-3.73, -3.43, -3.13], "optB88-vdW": [-3.21, -2.91, -2.61], "RPBE": [-2.04, -1.74, -1.44]}, "log10_rate_constant_per_s": {"rev-vdW-DF2": [-31.3, -22.6, -16.5], "r²SCAN+rVV10": [-36.0, -26.5, -19.8], "optB88-vdW": [-30.5, -21.9, -15.9], "RPBE": [-18.0, -11.6, -7.1], "range": [18.0, 14.9, 12.7], "range_without_RPBE": [5.5, 4.6, 3.9]}}, "in_rev-vdW-DF2": {"bonded": "W to 5 Si and 2 W; O to 1 Si (×2)", "bonds_to_the_slab_Å": {"W1–Si(s)": [2.57, 2.61, 2.71, 2.88, 2.88], "W1–W(s)": [3.3, 3.31], "O3–Si(s)": [1.69], "O4–Si(s)": [1.69]}, "own_bonds_Å": {"W1–Cl2": 2.36, "W1–O3": 1.93, "W1–O4": 1.93}, "bader_charge_e": -1.67, "bader_charges_e": {"W1": 1.48, "Cl2": -0.52, "O3": -1.31, "O4": -1.31}, "work_function_eV": {"clean": 4.63, "with_it": 5.17}, "d_band_centre_of_the_bonded_atoms_when_clean_eV": -0.31, "largest_move_of_a_slab_atom_Å": 0.45, "wavenumbers_cm-1": "68 75 97 115 150 215 265 313 528 571 587 597", "poses_and_their_eV_above_it_on_the_structures_mesh": [["W to 5 Si and 2 W; O to 1 Si (×2)", 0.0], ["W to 3 Si and 1 W; O to 1 Si (×2)", 0.19], ["W to 3 Si and 1 W; O to 1 Si (×2)", 0.2], ["W to 2 Si and 1 W; O to 1 Si", 0.67], ["W to 2 Si and 1 W; O to 1 Si", 0.7]], "structure_Å": "W1 0.00 0.00 0.88; Cl2 1.02 1.04 2.73; O3 0.70 -1.70 1.44; O4 -1.71 0.68 1.45; Si(s) -0.04 -0.04 -1.74; W(s) 2.43 -0.78 -1.22; W(s) -0.79 2.42 -1.22; Si(s) -1.64 -1.66 -0.49; Si(s) 1.59 1.57 -0.39; Si(s) 1.05 -2.54 0.02; Si(s) -2.55 1.03 0.02"}, "run_times": ["a search for a fragment's poses with the learned potential PET-MAD (88 atoms): 747 s on 16 vCPUs (AMD EPYC).", "relaxations with a learned potential, and not DFT (88 atoms): 20 s on one shared H100.", "rev-vdW-DF2 relaxation of a slab, 6 runs (84 to 88 atoms): 26 to 212 s each on 16 vCPUs (AMD EPYC).", "rev-vdW-DF2 single point on a slab, with a search for lower electronic states, 3 runs (84 to 88 atoms): 16 to 236 s each on 16 vCPUs (AMD EPYC).", "r²SCAN+rVV10 single point on a slab, with a search for lower electronic states, 2 runs (84 to 88 atoms): 82 to 111 s each on 16 vCPUs (AMD EPYC).", "optB88-vdW single point on a slab, with a search for lower electronic states, 2 runs (84 to 88 atoms): 29 to 61 s each on 16 vCPUs (AMD EPYC).", "RPBE single point on a slab, with a search for lower electronic states, 2 runs (84 to 88 atoms): 19 to 44 s each on 16 vCPUs (AMD EPYC).", "rev-vdW-DF2 force constants of an adsorbate by finite differences in the DFT code (88 atoms): 393 s on 16 vCPUs (AMD EPYC)."]}